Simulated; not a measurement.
{"formula": "LuNiC2", "space_group": "Amm2", "property": "sound speeds, the Debye temperature, and rough estimates of the thermal conductivity", "method": {"name": "Christoffel's equation for sound, starting from the crystal as relaxed in r²SCAN+D3", "program": "dft", "run_in": "r²SCAN+D3", "by_quantity": ["Debye temperature, longitudinal speed of sound, transverse speed of sound: r²SCAN+D3, from the elastic constants"], "in_general": "The elastic constants, from strained cells in the ground state's own method, give the speeds and the Debye temperature. Cahill's model gives the conductivity of a glass, and Slack's formula a rough one for the crystal, with no scattering calculated and the anharmonicity guessed from Poisson's ratio. In our test on 51 measured crystals, with r²SCAN's elastic constants, Slack's was typically off by a factor of 2.6, either way. The ground state's own program gives the stresses. Our own scripts fit the elastic constants to them, and apply the published formulas."}, "structure": {"cell": {"a": 3.437, "b": 4.445, "c": 5.904}, "sites": [["Lu", "2a", 0, 0, 0], ["Ni", "2b", 0.5, 0, 0.391], ["C", "4e", 0.5, 0.1543, 0.7002]], "relaxed_in": "r²SCAN+D3", "starting_structure": "a calculated one from the Materials Project"}, "values": {"longitudinal_sound_speed_of_a_polycrystal_in_km/s": 5.94, "shear_sound_speed_of_a_polycrystal_in_km/s": 3.46, "Debye_mean_of_the_sound_speeds_in_km/s": 3.8, "highest_sound_speed_in_any_direction_in_km/s": 6.98, "lowest_sound_speed_in_any_direction_in_km/s": 3.13, "acoustic_impedance_of_a_polycrystal_in_MRayl": 56.4, "Debye_temperature_from_the_elastic_constants_in_K": 505, "least_lattice_thermal_conductivity_at_300_K_by_Cahill's_model_in_W/(m_K)": 1.2, "lattice_thermal_conductivity_at_300_K_by_Slack's_formula_in_W/(m_K)": null}, "notes_on_the_results": {"notes": ["Sound, from the elastic constants by the DFT code's r²SCAN+D3: in a polycrystal 5.94 km/s lengthwise and 3.46 in shear, from a bulk modulus of 184 GPa, a shear modulus of 114 GPa and a density of 9.49 g/cm³. Its acoustic impedance is 56.4 MRayl.", "The three waves' speeds in km/s are 5.05, 3.22 and 3.13 along a; 6.89, 3.98 and 3.13 along b; 6.35, 3.98 and 3.22 along c. Over all directions they range from 3.13 to 6.98.", "Debye temperature: 505 K, from a mean speed of 3.80 km/s, which is over the single crystal's directions and weights the slowest waves most.", "Cahill's model gives 1.20 W/(m K) at 300 K for the conductivity that its lattice would have as a glass, which is roughly the least that it could have.", "In r²SCAN+D3 it is a metal, whose electrons carry and scatter heat, so Slack's estimate is left out."]}, "run_times": {"this_calculation": ["r²SCAN+D3 relaxation in a fixed cell for the elastic constants, 6 runs (4 atoms, 8,400 k-points): from 2.2 min (5 steps) to 8.8 min (6 steps) on 16 vCPUs, summing to 31 min."]}}